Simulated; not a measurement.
{"series": "CoF2* → CoF* + F*, on the clean faces of conductors", "what_changes": "the face", "about": "These values are gathered from the members' own records, and the series may have further members that aren't given here. A pair of members is compared in the methods that have both. The methods disagree on it if two put it in opposite orders, each by more than any stated margin, and it's otherwise too close to tell if one is within that margin. Signs are counted likewise. A percentage is null where the mean size is within the margin. Agreement between methods doesn't show that they're right.", "quantities": [{"quantity": "the reaction's energy, in eV", "methods_and_checks": ["Plane-wave PAW DFT. rev-vdW-DF2 made the structures and vibrations, from starts that learned potentials proposed, and r²SCAN+rVV10, optB88-vdW and RPBE are single points on those structures. optB88-vdW is close kin to rev-vdW-DF2, so their agreement shows little, and RPBE has no dispersion, so it binds large fragments too weakly. A star marks what is adsorbed. Each fragment is alone in its cell on a clean face, where a film that grows is crowded and rough. Energies are electronic, with no zero-point energy unless they say so. Against 9 binding energies of H, O and small molecules on Ru, Rh and Ir, derived from measurements, the mean absolute error was 0.33 eV (29% of the mean size) in rev-vdW-DF2, 0.49 (43%) in r²SCAN+rVV10, 0.33 (29%) in optB88-vdW and 0.29 (25%) in RPBE. In rev-vdW-DF2, all of them were too strong. RPBE's error is mostly that of NH₃ and two alkanes, which it binds too weakly or not at all. In rev-vdW-DF2, 7 differences between them of over 0.2 eV (0.61 on average) were 25% off, and 100% had the right sign. So rev-vdW-DF2 missed our pass mark (0.2 eV and 25%, with differences under 50% off and 85% right in sign). Trends between faces are barely tested. No measured case had a halogen, a precursor or a large ligand, or was on Mo or a compound. In all 26 whole reactions that were checked against tabulated enthalpies (of metal halides, carbonyls and RuO₄), all four methods put the way from the gaseous precursor to the film too far uphill, by a mean 1.6 to 1.9 eV a molecule (47% to 57% of the mean size). Their spread doesn't show this error, and how it's shared among the steps is unknown."], "members": [{"member": "Co(0001)", "rev-vdW-DF2": -0.02, "r²SCAN+rVV10": -0.26, "optB88-vdW": -0.01, "RPBE": -0.19}, {"member": "CoSi(100)", "note": "CoF2* has a moment, but r²SCAN+rVV10 would make the whole slab a magnet. So that method ran without spin, and its energy includes rev-vdW-DF2's change with spin, of -0.09 eV. CoF* has a moment, but r²SCAN+rVV10 would make the whole slab a magnet. So that method ran without spin, and its energy includes rev-vdW-DF2's change with spin, of -0.08 eV.", "rev-vdW-DF2": -0.51, "r²SCAN+rVV10": -0.44, "optB88-vdW": -0.53, "RPBE": -0.57}, {"member": "CoSi₂(110)", "rev-vdW-DF2": -0.96, "r²SCAN+rVV10": -1.08, "optB88-vdW": -0.89, "RPBE": -1.13}, {"member": "CoSi₂(111)", "rev-vdW-DF2": -1.04, "r²SCAN+rVV10": -0.62, "optB88-vdW": -0.9, "RPBE": -1.06}], "agreement": {"margin": 0.05, "all methods but RPBE": {"on_each_member's_sign": {"agree": 3, "disagree": 0, "too_close_to_tell": 1}, "on_each_pair's_order": {"agree": 5, "disagree": 1}}, "all methods": {"on_each_member's_sign": {"agree": 3, "disagree": 0, "too_close_to_tell": 1}, "on_each_pair's_order": {"agree": 5, "disagree": 1}}, "r²SCAN+rVV10 against rev-vdW-DF2": {"on_each_member's_sign": {"agree": 3, "disagree": 0, "too_close_to_tell": 1}, "on_each_pair's_order": {"agree": 5, "disagree": 1}, "mean_difference": 0.0325, "mean_absolute_difference_as_percent_of_the_mean_size": 33.6, "mean_absolute_difference_in_changes_between_members_as_percent_of_their_mean_size": 61.8}, "optB88-vdW against rev-vdW-DF2": {"on_each_member's_sign": {"agree": 3, "disagree": 0, "too_close_to_tell": 1}, "on_each_pair's_order": {"agree": 5, "disagree": 0, "too_close_to_tell": 1}, "mean_difference": 0.05, "mean_absolute_difference_as_percent_of_the_mean_size": 9.5, "mean_absolute_difference_in_changes_between_members_as_percent_of_their_mean_size": 15.4}, "RPBE against rev-vdW-DF2": {"on_each_member's_sign": {"agree": 3, "disagree": 0, "too_close_to_tell": 1}, "on_each_pair's_order": {"agree": 5, "disagree": 1}, "mean_difference": -0.105, "mean_absolute_difference_as_percent_of_the_mean_size": 16.6, "mean_absolute_difference_in_changes_between_members_as_percent_of_their_mean_size": 16.0}}}, {"quantity": "the barrier, as the rise from the reactants to the highest of them, the top and the products, in eV", "methods_and_checks": ["Plane-wave PAW DFT. rev-vdW-DF2 made the structures and vibrations, from starts that learned potentials proposed, and r²SCAN+rVV10, optB88-vdW and RPBE are single points on those structures. optB88-vdW is close kin to rev-vdW-DF2, so their agreement shows little, and RPBE has no dispersion, so it binds large fragments too weakly. A star marks what is adsorbed. Each fragment is alone in its cell on a clean face, where a film that grows is crowded and rough. Energies are electronic, with no zero-point energy unless they say so. Against 15 barriers of small molecules on Ru, Rh, Ir and NiAl, derived from measurements (three are those of functionals that match molecular beams, one of them RPBE), the mean absolute error was 0.41 eV (46% of the mean size) in rev-vdW-DF2, 0.50 (55%) in r²SCAN+rVV10, 0.35 (39%) in optB88-vdW and 0.16 (18%) in RPBE. On average rev-vdW-DF2 put the 7 from the gas 0.56 eV (77%) too low, the 5 splittings on the surface 0.29 eV (31%) too low and the 3 recombinations 0.28 eV (22%) too high. In rev-vdW-DF2, 29 differences between them of over 0.2 eV (0.87 on average) were 58% off, and 86% had the right sign. So rev-vdW-DF2 missed our pass mark (0.2 eV and 25%, with differences under 50% off and 85% right in sign). RPBE met it. Trends between faces are barely tested. No measured case had a halogen, a precursor or a large ligand, or was on Mo or a silicide. In all 26 whole reactions that were checked against tabulated enthalpies (of metal halides, carbonyls and RuO₄), all four methods put the way from the gaseous precursor to the film too far uphill, by a mean 1.6 to 1.9 eV a molecule (47% to 57% of the mean size). Their spread doesn't show this error, and how it's shared among the steps is unknown."]}]}